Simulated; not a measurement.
{"formula": "Y4Fe3IrSi4", "space_group": "P-4m2", "property": "plasma frequency and Fermi velocity", "method": {"name": "r²SCAN", "program": "The DFT code and BoltzTraP2 26.3.1", "known_error": "In our tests on 28 metals, its plasma frequencies missed the measured ones by 13% in the median and were mostly too high, most of all in the magnets Fe and FeSn, at 1.7 and 2.6 times the measured."}, "notes": ["BoltzTraP2 interpolated the bands from 605 irreducible k-points. The sums over the Fermi surface are at 300 K, without spin–orbit coupling, averaged over magnetic domains. The plasma frequency is Drude's, unscreened. All electrons are taken to have one mean free path λ, which isn't calculated. Correlations that make electrons heavier are left out.", "These are the figures of the magnetic order that is given, and can change much with that order.", "The remaining notes are on the crystal's structure and ground state.", "r²SCAN puts the magnetic metals Cr, Fe and Co too low in energy beside many of their compounds, so one that has been made can seem unstable, most of all where that element is among its competing phases.", "r²SCAN can give a metal moments that are too large, or that the real one lacks, and can choose the wrong order."], "caution": "The crystal's structure or ground state is in some doubt; see the notes after the results.", "values": {"plasma_frequency_eV": 1.68, "rms_fermi_velocity_1e5_m_per_s": 1.82, "resistivity_times_mean_free_path_1e-16_ohm_m2": 35.0, "lowest_plasma_frequency_eV": 1.37, "highest_plasma_frequency_eV": 1.81, "resistivity_times_mean_free_path_along_best_axis_1e-16_ohm_m2": 30.9, "resistivity_times_mean_free_path_along_worst_axis_1e-16_ohm_m2": 47.4, "spin_polarisation_of_current_percent": 29}, "structure": {"cell": {"a": 4.041, "c": 13.435}, "sites": [["Y", "2g", 0, 0.5, 0.164], ["Y", "2g", 0, 0.5, 0.6613], ["Fe", "1a", 0, 0, 0], ["Fe", "1b", 0.5, 0.5, 0], ["Fe", "1c", 0.5, 0.5, 0.5], ["Ir", "1d", 0, 0, 0.5], ["Si", "2g", 0, 0.5, 0.4056], ["Si", "2g", 0, 0.5, 0.9007]], "relaxed_in": "r²SCAN", "starting_structure": "a calculated one, made by putting other elements into a structure from the Materials Project or the Crystallography Open Database and relaxing it with the learned potential PET-OMat"}, "ground_state": {"method": "r²SCAN", "program": "dft", "energy_above_hull_meV_per_atom": 69, "magnetic_order": "ferrimagnetic"}, "notes_on_the_results": {"notes": ["The plasma frequency is 1.81 eV in the ab plane and 1.37 along c, with a root mean square of 1.68.", "The resistivity times λ is 30.9 × 10⁻¹⁶ Ω m² in the ab plane and 47.4 along c, with a harmonic mean of 35.0.", "The mean plasma frequency is 1.35 eV for the majority spin and 1.00 eV for the minority spin, which add in squares. In these sums the two spins have 0.41 and 0.19 states per eV and atom, with root-mean-square velocities of 1.77 and 1.93 × 10⁵ m/s. With one relaxation time, the current's spin polarisation is 29%, in favour of the majority spin.", "The remaining notes are on the crystal's structure and ground state.", "In its magnetic order, a distortion strains the crystal by up to 0.5%, which is averaged out in the structure that is given."]}, "run_times": {"this_property": ["r²SCAN single point with band energies, 8 runs (24 atoms, 196 k-points, spin-polarised): from 2.2 min (bands at 40 k-points) to 5.5 min (bands at 320 k-points) on 16 vCPUs (AMD EPYC), summing to 31 min.", "BoltzTraP2, band interpolation and Boltzmann transport, 4 runs (24 atoms, 23 bands): from 4 s (40 irreducible k-points) to 6 s (605 irreducible k-points) on 4 vCPUs (AMD EPYC), summing to 19 s.", "Together these used 8.3 vCPU-hours."]}}